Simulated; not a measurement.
{"formula": "La6RuGa2", "space_group": "P-62m", "property": "orbital make-up of the electronic states", "method": {"name": "r²SCAN, with Löwdin's projections of the states", "program": "our DFT code", "known_error": "In our tests on 61 crystals, our DFT code and VASP agreed within 0.05 eV on a centre and 1 point on a share nine times in ten, but another choice of orbitals often changes a share by 10 to 60% of itself, and typically moves a centre by 0.1 eV, or by 0.3 for an early metal's d and 0.7 for a metal's p."}, "notes": ["Our DFT code projects the states on free atoms' orbitals, made orthogonal by Löwdin's method, and our own script averages over energy, so counts and shares are approximate.", "A shell's centre is the mean energy of the middle 80% of its filled states, over all its element's atoms, and its marks are the means around their 10% and 90% points. Its count includes its share of the bonds, so a formally empty shell has one too.", "Energies are from the Fermi level, and states are counted down to −12 eV, or −17 for La 5d, Ga 4s and Ga 4p. A shell may have gaps between its marks, so its centre is a mean and needn't be a level. Weight in a distant band can pull a mark far out, and the centre too.", "Densities of states are of both spins, and are converged to about 5%, except beside narrow peaks and in dips. Those at the Fermi level are averaged over about 0.1 eV, so beside a steep edge they take in its tail.", "The rest of the states lies in shells that aren't named, such as most elements' outer s, or in no orbital, as between the atoms. Most metals' empty p shells aren't projected on, so their neighbours' counts and shares take in part of that weight.", "The d shell of La is wide enough to take in part of the neighbours' states, so its weight in the filled states and at the Fermi level can be too high.", "The f shell of La is empty in the free atom, so its count is mixed in from other states, and its weight in the filled states and at the Fermi level depends much on the projection."], "values": {"filled_shells": {"La 5d": {"electrons_per_atom": 2.2, "centre_eV": -1.36, "lower_mark_eV": -3.9, "upper_mark_eV": -0.2}, "La 4f": {"electrons_per_atom": 0.1, "centre_eV": -1.05, "lower_mark_eV": -2.7, "upper_mark_eV": -0.1}, "Ru 4d": {"electrons_per_atom": 7.3, "centre_eV": -1.98, "lower_mark_eV": -2.5, "upper_mark_eV": -1.1}, "Ga 4s": {"electrons_per_atom": 1.2, "centre_eV": -5.65, "lower_mark_eV": -6.0, "upper_mark_eV": -4.9}, "Ga 4p": {"electrons_per_atom": 2.2, "centre_eV": -1.05, "lower_mark_eV": -2.1, "upper_mark_eV": -0.3}}, "states_at_the_fermi_level_per_eV_per_atom": 0.93, "mean_states_per_eV_per_atom_in_ranges_from_the_fermi_level": {"−1.5 to 0 eV": 0.97, "−0.3 to 0 eV": 1.05, "0 to 0.3 eV": 0.76, "0 to 1.5 eV": 1.18}, "shares_at_the_fermi_level_percent": {"La 5d": 66, "Ga 4p": 10, "La 4f": 7, "Ru 4d": 6, "the rest": 10}, "states_at_the_fermi_level_per_eV_per_atom_of_its_element": {"La 5d": 0.92, "La 4f": 0.1, "Ru 4d": 0.54, "Ga 4s": 0.011, "Ga 4p": 0.44}}, "structure": {"cell": {"a": 8.139, "c": 4.568}, "sites": [["La", "3f", 0.4154, 0, 0], ["La", "3g", 0.76, 0, 0.5], ["Ru", "1a", 0, 0, 0], ["Ga", "2d", "1/3", "2/3", 0.5]], "relaxed_in": "r²SCAN", "starting_structure": "a calculated one from the Alexandria database"}, "ground_state": {"method": "r²SCAN", "program": "our DFT code", "energy_above_hull_meV_per_atom": 37, "magnetic_order": "none"}, "notes_on_the_results": {"notes": ["Within 1.5 eV of the Fermi level the density of states, per eV and atom and averaged over about 0.1 eV, is highest (1.78) at −0.75 eV. It stays above half of that from −0.93 to −0.58 eV. Within 1.5 eV of the Fermi level it is lowest (0.46) at −1.10 eV."]}, "run_times": {"this_property": ["Our DFT code, r²SCAN single point with density of states (9 atoms, 200 k-points, 1,500-point k-mesh for the density of states): 31 s on 16 vCPUs (AMD EPYC)."]}}